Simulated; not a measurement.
{"formula": "Ta2W", "space_group": "I4/mmm", "property": "electric field gradients and quadrupole couplings", "method": {"name": "r²SCAN", "program": "dft", "known_error": "In our tests on 74 crystals, 83 quadrupole couplings of various elements lay typically 10% from the measured ones, and within 25% four times in five, though small ones can be far off."}, "notes": ["Spin–orbit coupling is left out, which can move the gradients at and beside Ta and W. In our tests it moved some heavy elements' by next to nothing, and Bi's in Bi₂Se₃ by over half."], "caution": "Some of these results are doubtful; see the notes after them.", "values": {"sites": null}, "structure": {"cell": {"a": 3.243, "c": 9.828}, "sites": [["Ta", "4e", 0, 0, 0.3396], ["W", "2a", 0, 0, 0]], "relaxed_in": "r²SCAN", "starting_structure": "a calculated one from the Alexandria database"}, "ground_state": {"method": "r²SCAN", "program": "dft", "energy_above_hull_meV_per_atom": 0, "magnetic_order": "none"}, "notes_on_the_results": {"notes": ["The gradients are for atoms at rest. Vzz is the tensor's principal value of largest size, in 10²¹ V/m², and η its asymmetry. C_Q is the size of eQVzz/h, for ¹⁸¹Ta, which has spin 7/2 and Q = +3170 mb (Stone, IAEA, INDC(NDS)-0833, 2021). None is given as a value, since a gradient at Ta didn't settle.", "The gradient at Ta didn't settle, since its Vzz of about −0.12 changes by 0.05 on a coarser mesh of k-points.", "Vzz at other sites: W +2.05.", "At another element's site that isn't called unsure, a coarser mesh of k-points may change the gradient by up to a quarter, or by 0.04 × 10²¹ V/m² where it is small."]}, "run_times": {"this_property": ["r²SCAN single point with electric field gradients (3 atoms, 18,432 k-points): 8 s on 16 vCPUs (AMD EPYC).", "r²SCAN single point with electric field gradients (3 atoms, 7,776 k-points): 14 s on 4 vCPUs (AMD EPYC).", "Together these used 3.1 vCPU-minutes."]}}